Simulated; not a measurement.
{"formula": "Nb2Mn21C6", "space_group": "Fm-3m", "property": "magnetic ground state among collinear orders", "method": {"name": "r²SCAN", "program": "dft", "known_error": "On metals of V to Ni other than oxides and halides in our tests, it told rightly whether a magnet has a net moment or is an antiferromagnet in 82 of 96, made strong magnets' net moments 14% too large on average, and gave moments to 13 of 22 that have no magnetic order. Its competing phases and elements may have used any of our builds. Put on one zero, their energies agreed within 0.13 meV per atom in nine of ten, but about one magnetic run in fifty ended in another state."}, "notes": ["The moments are spins alone, and a site's is that within a sphere whose radius is about 0.4 of its atom's shortest bond.", "A label such as Mn1 counts that element's sites, in the structure's order.", "The polarisation is averaged over about 0.1 eV.", "Moments that are too large can reverse the polarisation's sign, as they do in iron.", "In our tests r²SCAN made most magnetic metals' net moments too large, a few by over half. A weak moment can be several times too large, and even a large one may not be real.", "r²SCAN's large moments on Mn made several metals' volumes over 5% too large in our tests."], "caution": "Some of these results are doubtful; see the notes after them.", "values": {"magnetic_order": "ferrimagnetic", "kind_of_order_is_decided_in_this_method": false, "net_moment_μB_per_formula_unit": 13.0, "magnetisation_T": 0.48, "site_moments_μB": {"Nb": -0.41, "Mn1": -3.33, "Mn2": [2.55, 1.99, 0.3], "Mn3": {"from": -3.06, "to": 2.98}, "C": [-0.06, -0.09, -0.17]}, "spin_polarisation_at_fermi_level_percent": 16, "list_of_orders": [{"order": "the ground state's order (spins opposed in none of the Mn2–Mn2 pairs at 2.45 Å, 5/6 of the Mn3–Mn3 pairs at 2.46 Å and 2/3 at 2.62 Å)", "energy_meV_per_magnetic_atom": -61}, {"order": "spins opposed in none of the Mn2–Mn2 pairs at 2.45 Å, half of the Mn3–Mn3 pairs at 2.46 Å and half at 2.62 Å", "energy_meV_per_magnetic_atom": -52}, {"order": "spins opposed in none of the Mn2–Mn2 pairs at 2.45 Å, 1/3 of the Mn3–Mn3 pairs at 2.46 Å and 1/3 at 2.62 Å", "energy_meV_per_magnetic_atom": -51}, {"order": "spins opposed in all of the Mn2–Mn2 pairs at 2.45 Å, 5/6 of the Mn3–Mn3 pairs at 2.46 Å and 2/3 at 2.62 Å", "energy_meV_per_magnetic_atom": -46}, {"order": "parallel spins on Mn1, Mn2 and Mn3 with Nb opposed", "energy_meV_per_magnetic_atom": 0}]}, "structure": {"cell": {"a": 10.806}, "sites": [["Nb", "8c", 0.25, 0.25, 0.25], ["Mn", "4a", 0, 0, 0], ["Mn", "32f", 0.3858, 0.3858, 0.3858], ["Mn", "48h", 0, 0.1702, 0.1702], ["C", "24e", 0.282, 0, 0]], "relaxed_in": "r²SCAN", "starting_structure": "a calculated one from the Alexandria database"}, "ground_state": {"method": "r²SCAN", "program": "dft", "energy_above_hull_meV_per_atom": 148}, "notes_on_the_results": {"notes": ["By their coarse meshes of k-points, the list's energies can be several meV off.", "The magnetic order is undecided, since the lowest states are too close to rank with confidence. One of them has opposed spins and no net moment, and the values are for another. Spins are opposed in 5/6 of the Mn3–Mn3 pairs at 2.44 Å and in none of the Mn2–Mn2 pairs at 2.47 Å.", "This is the lowest state found from 89 collinear starts. The list's distances and energies, per magnetic atom, are from rougher runs with fewer k-points, on the structure relaxed from parallel spins. With the two compared states relaxed and with the full k-points, this state lies 80 meV per magnetic atom below the state whose large Mn spins are parallel. The list leaves out further states, from −49 up. The atoms that count as magnetic here are 81% of the Mn.", "By our own fit to the orders' energies, the couplings compete. So a non-collinear order, which this search leaves out, may be lower.", "In its magnetic order, a distortion strains the crystal by up to 0.9% and shifts atoms by up to 0.08 Å, which is averaged out in the structure that is given."]}}